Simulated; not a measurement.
{"formula": "CdZn2(BO3)2", "space_group": "P1", "property": "electric field gradients and quadrupole couplings", "method": {"name": "r²SCAN", "program": "dft", "known_error": "In our tests on 74 crystals, 83 quadrupole couplings of various elements lay typically 10% from the measured ones, and within 25% four times in five, though small ones can be far off."}, "notes": ["The gradients are for atoms at rest. Vzz is the tensor's principal value of largest size. A coupling is the size of eQVzz/h, for the isotope's tabulated quadrupole moment Q (Stone, IAEA, INDC(NDS)-0833, 2021). A site's number counts its element's sites in the structure's order.", "The remaining notes are on the crystal's structure and ground state.", "The gap in r²SCAN is typically 20 to 30% too narrow, by our tests."], "caution": "Some of these results are doubtful; see the notes after them.", "structure": {"cell": {"a": 6.121, "b": 6.2, "c": 6.626, "alpha": 80.09, "beta": 81.93, "gamma": 84.8}, "sites": [["Cd", "1a", 0, 0, 0], ["Cd", "1a", 0.2965, 0.3002, 0.2889], ["Zn", "1a", 0.1722, 0.4855, 0.7982], ["Zn", "1a", 0.4791, 0.7947, 0.2081], ["Zn", "1a", 0.6784, 0.5868, 0.7007], ["Zn", "1a", 0.835, 0.094, 0.5127], ["B", "1a", 0.0334, 0.6751, 0.4], ["B", "1a", 0.299, 0.9043, 0.6152], ["B", "1a", 0.5348, 0.1624, 0.8749], ["B", "1a", 0.793, 0.4227, 0.1317], ["O", "1a", 0.0993, 0.0115, 0.6711], ["O", "1a", 0.1122, 0.4877, 0.5173], ["O", "1a", 0.1522, 0.7451, 0.2109], ["O", "1a", 0.326, 0.239, 0.9546], ["O", "1a", 0.3772, 0.7237, 0.7473], ["O", "1a", 0.4189, 0.9751, 0.4283], ["O", "1a", 0.5963, 0.4953, 0.2298], ["O", "1a", 0.6395, 0.9865, 0.985], ["O", "1a", 0.6355, 0.2682, 0.6891], ["O", "1a", 0.8371, 0.7804, 0.4712], ["O", "1a", 0.8674, 0.5161, 0.9315], ["O", "1a", 0.9185, 0.2475, 0.2294]], "relaxed_in": "r²SCAN", "starting_structure": "a calculated one from the Materials Project"}, "values": {"sites": {"Cd1": {"Vzz_1e21_V_per_m2": 9.83, "asymmetry": 0.92}, "Cd2": {"Vzz_1e21_V_per_m2": -6.02, "asymmetry": 0.41}, "Zn1": {"Vzz_1e21_V_per_m2": 5.19, "asymmetry": 0.23, "isotope": "67Zn", "quadrupole_coupling_size_MHz": 15.3, "highest_NQR_line_MHz": 4.54}, "Zn2": {"Vzz_1e21_V_per_m2": 7.01, "asymmetry": 0.5, "isotope": "67Zn", "quadrupole_coupling_size_MHz": 20.7, "highest_NQR_line_MHz": 5.93}, "Zn3": {"Vzz_1e21_V_per_m2": 4.94, "asymmetry": 0.23, "isotope": "67Zn", "quadrupole_coupling_size_MHz": 14.6, "highest_NQR_line_MHz": 4.33}, "Zn4": {"Vzz_1e21_V_per_m2": 5.67, "asymmetry": 0.52, "isotope": "67Zn", "quadrupole_coupling_size_MHz": 16.7, "highest_NQR_line_MHz": 4.78}, "B1": {"Vzz_1e21_V_per_m2": 2.74, "asymmetry": 0.01, "Vzz_axis": "at 89° to its shortest bond (to O)", "isotope": "11B", "quadrupole_coupling_size_MHz": 2.68, "highest_NQR_line_MHz": 1.34}, "B2": {"Vzz_1e21_V_per_m2": 2.69, "asymmetry": 0.07, "Vzz_axis": "at 90° to its shortest bond (to O)", "isotope": "11B", "quadrupole_coupling_size_MHz": 2.64, "highest_NQR_line_MHz": 1.32}, "B3": {"Vzz_1e21_V_per_m2": 2.69, "asymmetry": 0.1, "Vzz_axis": "at 90° to its shortest bond (to O)", "isotope": "11B", "quadrupole_coupling_size_MHz": 2.64, "highest_NQR_line_MHz": 1.32}, "B4": {"Vzz_1e21_V_per_m2": 2.69, "asymmetry": 0.1, "Vzz_axis": "at 89° to its shortest bond (to O)", "isotope": "11B", "quadrupole_coupling_size_MHz": 2.64, "highest_NQR_line_MHz": 1.32}, "O1": {"Vzz_1e21_V_per_m2": -6.6, "asymmetry": 0.71, "isotope": "17O", "quadrupole_coupling_size_MHz": 4.09, "highest_NQR_line_MHz": 1.14}, "O2": {"Vzz_1e21_V_per_m2": -6.38, "asymmetry": 0.53, "isotope": "17O", "quadrupole_coupling_size_MHz": 3.95, "highest_NQR_line_MHz": 1.13}, "O3": {"Vzz_1e21_V_per_m2": 5.06, "asymmetry": 0.89, "isotope": "17O", "quadrupole_coupling_size_MHz": 3.13, "highest_NQR_line_MHz": 0.843}, "O4": {"Vzz_1e21_V_per_m2": 4.9, "asymmetry": 0.66, "isotope": "17O", "quadrupole_coupling_size_MHz": 3.03, "highest_NQR_line_MHz": 0.849}, "O5": {"Vzz_1e21_V_per_m2": -6.47, "asymmetry": 0.75, "isotope": "17O", "quadrupole_coupling_size_MHz": 4.01, "highest_NQR_line_MHz": 1.1}, "O6": {"Vzz_1e21_V_per_m2": -6.24, "asymmetry": 0.71, "isotope": "17O", "quadrupole_coupling_size_MHz": 3.87, "highest_NQR_line_MHz": 1.07}, "O7": {"Vzz_1e21_V_per_m2": -8.29, "asymmetry": 0.45, "isotope": "17O", "quadrupole_coupling_size_MHz": 5.13, "highest_NQR_line_MHz": 1.49}, "O8": {"Vzz_1e21_V_per_m2": -5.89, "asymmetry": 0.75, "isotope": "17O", "quadrupole_coupling_size_MHz": 3.65, "highest_NQR_line_MHz": 1.01}, "O9": {"Vzz_1e21_V_per_m2": -8.17, "asymmetry": 0.23, "isotope": "17O", "quadrupole_coupling_size_MHz": 5.06, "highest_NQR_line_MHz": 1.5}, "O10": {"Vzz_1e21_V_per_m2": -6.11, "asymmetry": 0.64, "isotope": "17O", "quadrupole_coupling_size_MHz": 3.78, "highest_NQR_line_MHz": 1.06}, "O11": {"Vzz_1e21_V_per_m2": -6.39, "asymmetry": 0.8, "isotope": "17O", "quadrupole_coupling_size_MHz": 3.96, "highest_NQR_line_MHz": 1.08}, "O12": {"Vzz_1e21_V_per_m2": 5.4, "asymmetry": 0.7, "isotope": "17O", "quadrupole_coupling_size_MHz": 3.34, "highest_NQR_line_MHz": 0.929}}}, "ground_state": {"method": "r²SCAN", "program": "dft", "energy_above_hull_meV_per_atom": 32, "magnetic_order": "none"}, "notes_on_the_results": {"notes": ["By Löwdin's projections, B1's p orbital along the axis of Vzz holds 0.56 electrons, and the two across it 0.65 each on average; B2's p orbital along the axis of Vzz holds 0.56 electrons, and the two across it 0.64 each on average; B3's p orbital along the axis of Vzz holds 0.56 electrons, and the two across it 0.64 each on average. These counts move charge from anions to cations, so they compare only between sites with like neighbours, and to about 0.03 electron. In our tests an imbalance of under 0.2 electron followed the gradient poorly.", "Where the asymmetry is near 1, Vzz's sign and axis say little.", "The remaining notes are on the crystal's structure and ground state.", "The crystal's relaxation moved far from the starting structure."]}, "run_times": {"this_property": ["r²SCAN single point with electric field gradients (22 atoms, 168 k-points): 24 s on 16 vCPUs (Intel Xeon).", "r²SCAN single point (22 atoms, 168 k-points): 36 s on 16 vCPUs (Intel Xeon).", "Together these used 16 vCPU-minutes."]}}